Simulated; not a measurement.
{"series": "SiH2I2* → SiHI2* + H* on tetragonal MoSi₂(112)", "what_changes": "the layer that covers the face", "about": "These values are gathered from the members' own records, and the series may have further members that aren't given here. A pair of members is compared in the methods that have both. The methods disagree on it if two put it in opposite orders, each by more than any stated margin, and it's otherwise too close to tell if one is within that margin. Signs are counted likewise. A percentage is null where the mean size is within the margin. Agreement between methods doesn't show that they're right.", "quantities": [{"quantity": "the top above the free molecule, in eV", "methods_and_checks": ["Plane-wave PAW DFT. rev-vdW-DF2 made the structures and vibrations, from starts that learned potentials proposed, and r²SCAN+rVV10, optB88-vdW and RPBE are single points on those structures. optB88-vdW is close kin to rev-vdW-DF2, so their agreement shows little. RPBE has no dispersion, so it binds large fragments too weakly, to the slab and to each other. A star marks what is adsorbed. Energies are electronic, with no zero-point energy unless they say so. PET-MAD ran with D3 dispersion. A covered cell keeps its whole layer, and no barrier to getting through that is counted. Against 15 barriers of small molecules on Ru, Rh, Ir and NiAl, derived from measurements (three are those of functionals that match molecular beams, one of them RPBE), the mean absolute error was 0.41 eV (46% of the mean size) in rev-vdW-DF2, 0.50 (55%) in r²SCAN+rVV10, 0.35 (39%) in optB88-vdW and 0.16 (18%) in RPBE. On average rev-vdW-DF2 put the 7 from the gas 0.56 eV (77%) too low, the 5 splittings on the surface 0.29 eV (31%) too low and the 3 recombinations 0.28 eV (22%) too high. In rev-vdW-DF2, 29 differences between them of over 0.2 eV (0.87 on average) were 58% off, and 86% had the right sign. So rev-vdW-DF2 missed our pass mark (0.2 eV and 25%, with differences under 50% off and 85% right in sign). RPBE met it. Trends between faces are barely tested. No measured case had a halogen, a precursor or a large ligand, or was on Mo or a silicide. That check is of clean faces. Among spectators only two values were checked, water's binding among O on Ru and CO's barrier to burning among O on Rh (with 0.44 of a layer, against the measured 0.5), and the mean absolute error was 0.18 eV (20% of the mean size) in rev-vdW-DF2, 0.33 (37%) in r²SCAN+rVV10, 0.18 (21%) in optB88-vdW and 0.27 (30%) in RPBE. These are too few for a pass."], "members": [{"member": "none", "rev-vdW-DF2": -0.41, "r²SCAN+rVV10": -0.35, "optB88-vdW": -0.45, "RPBE": 0.49}, {"member": "C6H6*, 3 in the cell, or 1.8 a nm² (C6H6 is benzene, C6H6)", "note": "Its own record lists doubts.", "rev-vdW-DF2": -0.38, "r²SCAN+rVV10": -0.33, "optB88-vdW": -0.48, "RPBE": 0.8}, {"member": "(Cp)*, 6 in the cell, or 3.6 a nm² (Cp is cyclopentadienyl, C5H5)", "note": "Its own record lists doubts. ", "rev-vdW-DF2": 0.91, "r²SCAN+rVV10": 1.04, "optB88-vdW": 0.75, "RPBE": 2.32}, {"member": "N(CH3)2*, 5 in the cell, or 4.0 a nm²", "note": "Its own record lists doubts.", "rev-vdW-DF2": 0.52, "r²SCAN+rVV10": 0.54, "optB88-vdW": 0.38, "RPBE": 2.24}, {"member": "PF3*, 5 in the cell, or 4.0 a nm²", "note": "On the lowest proposed path DFT couldn't converge this step's saddle, so the barrier is only an estimate, which may be too high or too low. Its own record lists doubts.", "r²SCAN+rVV10": 0.44, "optB88-vdW": 0.52, "RPBE": 1.85}, {"member": "I*, 7 in the cell, or 5.6 a nm²", "note": "Its own record lists doubts. ", "rev-vdW-DF2": 0.97, "r²SCAN+rVV10": 0.93, "optB88-vdW": 0.97, "RPBE": 2.79}, {"member": "Br*, 8 in the cell, or 6.5 a nm²", "note": "Its own record lists doubts. ", "rev-vdW-DF2": 1.1, "r²SCAN+rVV10": 1.01, "optB88-vdW": 1.0, "RPBE": 2.8}, {"member": "Cl*, 10 in the cell, or 8.1 a nm²", "note": "Its own record lists doubts. ", "rev-vdW-DF2": 1.68, "r²SCAN+rVV10": 1.9, "optB88-vdW": 1.76, "RPBE": 3.33}, {"member": "CO*, 12 in the cell, or 9.7 a nm²", "note": "Its own record lists doubts. ", "r²SCAN+rVV10": 3.23, "optB88-vdW": 2.97, "RPBE": 4.88}, {"member": "O*, 15 in the cell, or 12.1 a nm²", "note": "Its own record lists doubts. ", "rev-vdW-DF2": 0.35, "r²SCAN+rVV10": 0.38, "optB88-vdW": 0.19, "RPBE": 1.68}, {"member": "F*, 18 in the cell, or 14.5 a nm²", "note": "Its own record lists doubts. ", "rev-vdW-DF2": 0.86, "r²SCAN+rVV10": 0.78, "optB88-vdW": 0.74, "RPBE": 2.36}, {"member": "Si*, 21 in the cell, or 16.9 a nm²", "note": "Its own record lists doubts. ", "rev-vdW-DF2": -0.42, "r²SCAN+rVV10": -0.31, "optB88-vdW": -0.5, "RPBE": 0.68}]}]}